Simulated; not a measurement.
{"step": "CH2CNHCH* → CH2CNHC* + H*", "face": "Co(0001)", "about": "Part of a network of reactions for the thermal atomic layer deposition of Co on itself. The slab was cut from the crystal at rev-vdW-DF2's lattice (a = 2.478, c = 4.003 Å), and is 6.0 Å thick, with its lowest 50% of atoms held. It's a magnet in rev-vdW-DF2, with up to 1.7 μB on an atom, and the learned potentials that proposed its structures take no spin. In rev-vdW-DF2's tests of this slab with Cl, CO and an adatom, a finer k-mesh than the energies' moved an energy of adsorption by up to 0.02 eV (1.2%), a wider cell (where the site was the same) by 0.01 eV (0.7%), and more held layers by 0.02 eV (0.9%), where the percentages are of those energies' mean size. r²SCAN+rVV10 makes the clean slab a stronger magnet than rev-vdW-DF2 does (1.80 μB an atom against 1.67), and can stand apart on it: counted from CH₄ and H₂, it puts a C atom 0.67 eV higher, against at most 0.13 on the pure metals without spin.", "method": "Plane-wave PAW DFT in our DFT code. rev-vdW-DF2 made the structures and vibrations, from starts that learned potentials proposed, and r²SCAN+rVV10, optB88-vdW and RPBE are single points on those structures. optB88-vdW is close kin to rev-vdW-DF2, so their agreement shows little, and RPBE has no dispersion, so it binds large fragments too weakly. A star marks what is adsorbed. Each fragment is alone in its cell on a clean face, where a film that grows is crowded and rough. Energies are electronic, with no zero-point energy unless they say so. The slab is Co64, with its lowest 32 atoms held, in a cell of 0.85 nm² by 22.5 Å, with a dipole correction. Its k-mesh is 2×2 shifted for structures and 3×3 shifted for energies, which are extrapolated from a Gaussian smearing of 0.2 eV. Each energy had a search for lower electronic states. rev-vdW-DF2's also tested for a magnet, and the other methods have spin only where it found one. Wavenumbers are with the slab held still, so by the reduced mass the stretch of a bond to one of its atoms is too low, by up to about half where that atom is much the lighter. Reactants and products are each at their lowest found, and apart, from runs that aren't among those timed here. Atoms count as bonded within 1.22 times the sum of their covalent radii plus 0.1 Å, and hollows of different stacking aren't told apart.", "search": "The learned potential PET-MAD began 18 scans and 40 guesses with the bonds half made, and refined the lowest, which it also tried at 24 other places. Another learned potential climbed from 32 copies of the lowest tops. DFT tried 2 of the lowest paths, and a lower one may exist. Moves between sites and conformers are taken to be faster than the step. One calculator jumped between all these structures, which is the likely cause of any warning on its trajectory's energy.", "known_errors": ["Against 15 barriers of small molecules on Ru, Rh, Ir and NiAl, derived from measurements (three are those of functionals that match molecular beams, one of them RPBE), the mean absolute error was 0.41 eV (46% of the mean size) in rev-vdW-DF2, 0.50 (55%) in r²SCAN+rVV10, 0.35 (39%) in optB88-vdW and 0.16 (18%) in RPBE. On average rev-vdW-DF2 put the 7 from the gas 0.56 eV (77%) too low, the 5 splittings on the surface 0.29 eV (31%) too low and the 3 recombinations 0.28 eV (22%) too high. In rev-vdW-DF2, 29 differences between them of over 0.2 eV (0.87 on average) were 58% off, and 86% had the right sign. So rev-vdW-DF2 missed our pass mark (0.2 eV and 25%, with differences under 50% off and 85% right in sign). RPBE met it. Trends between faces are barely tested. No measured case had a halogen, a precursor or a large ligand, or was on Mo or a silicide.", "A random 162 steps were searched again on PET-MAD alone, about three times as hard and from another seed. In rev-vdW-DF2 its top was over 0.1 eV lower (about 14% of a typical barrier) in 24, and that much higher in 11. Only 10 of the lower ones were converged saddles that lead to the products, and those were at most 0.5 eV lower.", "As a test of the program alone, VASP made r²SCAN+rVV10 single points on the same structures for 1099 steps of smaller fragments without spin. Its barriers differed from our DFT code's by a mean 0.004 eV (0.6% of their mean size), and by at most 0.03."], "outcome": "The top is a saddle that was converged on DFT's forces, with a negative curvature along its mode. DFT relaxations from its two sides gave the structures before and after it. Those could stop at 0.05 eV/Å, so either may be a shelf and no true minimum.", "top_above_the_reactants_eV": {"rev-vdW-DF2": 0.58, "r²SCAN+rVV10": 0.81, "optB88-vdW": 0.63, "RPBE": 0.7, "range": "0.23 eV, 34% of their mean size (0.23 eV without RPBE)"}, "reaction_energy_eV": {"rev-vdW-DF2": -0.02, "r²SCAN+rVV10": 0.18, "optB88-vdW": 0.02, "RPBE": 0.07, "range": "0.20 eV, of values near zero (0.20 eV without RPBE)", "signs": "too near zero to tell"}, "rates": {"about": "By transition-state theory, at kT/h over the highest in free energy of the top and the two sides, with no tunnelling, diffusion or count of equivalent paths. Where two fragments meet, a constant is per site, and is to be multiplied by both coverages. The adsorbate's atoms vibrate harmonically on a rigid slab, with imaginary modes and those under 50 cm⁻¹ raised to that, which understates the entropy of what is loosely bound.", "°C": [200, 300, 400], "forward": {"rev-vdW-DF2_zero_point_change_to_the_top_eV": -0.14, "rev-vdW-DF2_prefactor_over_the_top_at_300_°C_per_s": "6.8e+12", "log10_rate_constant_per_s": {"rev-vdW-DF2": [8.0, 8.9, 9.5], "r²SCAN+rVV10": [5.6, 6.9, 7.8], "optB88-vdW": [7.5, 8.5, 9.2], "RPBE": [6.7, 7.9, 8.6], "range": [2.4, 2.0, 1.7], "range_without_RPBE": [2.4, 2.0, 1.7]}}, "backward": {"rev-vdW-DF2_zero_point_change_to_the_top_eV": -0.04, "rev-vdW-DF2_prefactor_over_the_top_at_300_°C_per_s": "1.3e+13", "log10_rate_constant_per_s": {"rev-vdW-DF2": [7.0, 8.1, 8.9], "r²SCAN+rVV10": [6.7, 7.9, 8.7], "optB88-vdW": [6.9, 8.1, 8.9], "RPBE": [6.7, 7.9, 8.7], "range": [0.3, 0.2, 0.2], "range_without_RPBE": [0.3, 0.2, 0.2]}}}, "in_rev-vdW-DF2": {"apart": {"CH2CNHCH*": "C to 3 Co (×2); N to 1 Co; C to 1 Co", "CH2CNHC*": "C to 3 Co (×2); N to 1 Co; C to 1 Co", "H*": "H to 3 Co"}, "along_the_path": {"before": {"eV_against_the_top_on_the_structures_mesh": -0.56, "parting_C1–H2_Å": 1.11, "bonded": "C to 3 Co (×2); N to 1 Co; C to 1 Co"}, "top": {"eV_against_the_top_on_the_structures_mesh": 0.0, "parting_C1–H2_Å": 1.65, "bonded": "C to 3 Co (×2); H to 1 Co; N to 1 Co; C to 1 Co"}, "after": {"eV_against_the_top_on_the_structures_mesh": -0.64, "parting_C1–H2_Å": 2.98, "bonded": "C to 3 Co (×2); H to 3 Co; N to 1 Co; C to 1 Co"}}, "at_the_top": {"bonds_to_the_slab_Å": {"C1–Co(s)": [1.82, 1.84, 1.93], "H2–Co(s)": [1.53], "N3–Co(s)": [2.11], "C5–Co(s)": [1.93, 2.25, 2.27], "C6–Co(s)": [2.1]}, "own_bonds_Å": {"C1–N3": 1.4, "N3–H4": 1.03, "N3–C5": 1.43, "C5–C6": 1.42, "C6–H7": 1.1, "C6–H8": 1.09}, "bader_charge_e": -0.86, "bader_charges_e": {"C1": -0.05, "H2": -0.08, "N3": -1.09, "H4": 0.4, "C5": 0.06, "C6": -0.16, "H7": 0.01, "H8": 0.04}, "work_function_eV": {"clean": 5.21, "with_it": 4.41}, "d_band_centre_of_the_bonded_atoms_when_clean_eV": -1.39, "moment_of_the_cell_μB": {"clean": 106.89, "with_it": 103.71}, "largest_move_of_a_slab_atom_Å": 0.15, "wavenumbers_cm-1": "767i 164 191 262 283 350 375 410 460 561 611 640 656 831 891 1051 1138 1216 1347 1417 1791 2960 3063 3304", "structure_Å": "C1 0.00 0.00 1.16; H2 1.45 -0.60 1.67; N3 -0.28 1.10 1.98; H4 0.39 1.42 2.69; C5 -1.38 1.93 1.60; C6 -1.44 3.23 2.17; H7 -0.63 3.56 2.84; H8 -2.42 3.65 2.40; Co(s) 1.34 -0.72 0.15; Co(s) 0.12 1.50 -0.05; Co(s) -1.22 -0.77 0.01; Co(s) -1.17 3.60 0.12; Co(s) -2.44 1.40 0.08"}}, "run_times": ["a search for a fragment's poses with the learned potential PET-MAD (72 atoms): 484 s on 16 vCPUs (AMD EPYC).", "a search for a step's saddles with the learned potential PET-MAD (72 atoms): 532 s on 16 vCPUs (AMD EPYC).", "rev-vdW-DF2 search for a saddle and its ends in our DFT code, with the learned potential PET-MAD choosing the steps (72 atoms): 1,118 s on 16 vCPUs (AMD EPYC).", "rev-vdW-DF2 relaxation of a slab in our DFT code (64 atoms): 82 s on 16 vCPUs (Intel Xeon).", "rev-vdW-DF2 single point on a slab in our DFT code, with a search for lower electronic states, 3 runs (64 to 72 atoms): 138 to 472 s each on 16 vCPUs (Intel Xeon).", "r²SCAN+rVV10 single point on a slab in our DFT code, with a search for lower electronic states, 2 runs (64 to 72 atoms): 241 to 733 s each on 16 vCPUs (AMD EPYC, Intel Xeon).", "optB88-vdW single point on a slab in our DFT code, with a search for lower electronic states, 2 runs (64 to 72 atoms): 164 to 277 s each on 16 vCPUs (AMD EPYC, Intel Xeon).", "RPBE single point on a slab in our DFT code, with a search for lower electronic states, 2 runs (64 to 72 atoms): 124 to 187 s each on 16 vCPUs (AMD EPYC, Intel Xeon).", "searches for saddles and their ends with a learned potential, and not DFT (72 atoms): 19 s on one shared H100.", "rev-vdW-DF2 force constants of an adsorbate by finite differences in our DFT code, 2 runs (72 atoms): 476 to 1,336 s each on 16 vCPUs (AMD EPYC)."]}